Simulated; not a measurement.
{"formula": "PbZrO3", "space_group": "I4/mcm", "property": "Bader charges", "method": {"name": "r²SCAN, with Bader's analysis of the density", "program": "our DFT code", "known_error": "In our tests on over 100 crystals, our DFT code's and VASP's mean charges of an element differed by 0.01 e in the median, and by about 0.3 e at most, in perchlorates, where our DFT code's match a calculation with all the electrons."}, "notes": ["A Bader charge is not an oxidation state: in a salt it's usually smaller, and in an alloy it also counts how the atoms share the space.", "Our own script averages the atoms' charges, and gives any maximum of the density on a bond between two like atoms of a non-metal or metalloid to those atoms.", "The values leave out spin–orbit coupling.", "The remaining notes are on the crystal's structure and ground state.", "The gap in r²SCAN is typically 20 to 30% too narrow, by our tests.", "With spin–orbit coupling a gap in r²SCAN is usually too narrow, so it needn't be nearer the real one than the gap without."], "caution": "The crystal's structure or ground state is in some doubt; see the notes after the results.", "values": {"mean_charges_e": {"Pb": 1.4, "Zr": 2.67, "O": -1.36}, "mean_basin_volumes_Å3": {"Pb": 20.5, "Zr": 9.8, "O": 13.5}}, "structure": {"cell": {"a": 5.807, "c": 8.388}, "sites": [["Pb", "4b", 0, 0.5, 0.25], ["Zr", "4c", 0, 0, 0], ["O", "4a", 0, 0, 0.25], ["O", "8h", 0.1956, 0.6956, 0]], "relaxed_in": "r²SCAN", "starting_structure": "a calculated one from the Open Quantum Materials Database"}, "ground_state": {"method": "r²SCAN", "program": "our DFT code", "energy_above_hull_meV_per_atom": 56, "magnetic_order": "none"}, "notes_on_the_results": {"notes": ["The remaining notes are on the crystal's structure and ground state.", "Another structure of this formula, a measured one (COD 2003071) in space group Pbam, lies 22 meV per atom below the crystal."]}, "run_times": {"this_property": ["Our DFT code, r²SCAN single point with Bader charges (10 atoms, 7×7×7 k-mesh): 8 s on 4 vCPUs (AMD EPYC)."]}}